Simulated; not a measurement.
{"molecule": "AuMe(N2)", "what": "How (dinitrogen)(methyl)gold ionises, takes up an electron and breaks into ions, in the gas", "formula": "CH3AuN2", "ligands": {"Me": "methyl", "N2": "dinitrogen"}, "about": "Each species is calculated as one molecule in vacuum, in its lowest form found. Molecules are chosen to fill series, and some have never been made.", "series": ["The ions of AuMeL (L neutral), in the gas", "Ions by the loss of Me from AuMeL (L neutral), in the gas", "Ions by the loss of L from AuMeL (L neutral), in the gas"], "method": {"program": "PySCF 2.15.1, with density fitting. Our own code converges most of its orbitals, by direct minimisation, moves the atoms, and does some of its sums in a faster order.", "structures": "Relaxed in ωB97X-D3(BJ) and def2-TZVP (def2-SVP on C and H past 12 atoms), with core potentials beyond Kr, and with diffuse s and p functions for an anion. Differences of its forces gave the harmonic vibrations. Hirshfeld's charges and spins rest on spherical, spin-restricted Hartree–Fock atoms in their ground configurations, with fractional fillings.", "search": "A neutral's shapes, conformers and spins were searched with the learned potential OrbMol-v2, and then with DFT. Each ion was relaxed in its likely spins, first in def2-SVP, from the neutral's structure, from forms that the potential proposed and, with up to 8 atoms, from stretched and bent ones. It's the lowest form that any start reached, even if its bonds changed. Other isomers weren't searched for, and may lie lower. A second search for AuMe(N2)⁻ started with a neutral ligand pulled off.", "energies": "Differences of single points on those structures, with all electrons and scalar relativity (X2C), in x2c-TZVPPall with diffuse s, p and d functions (on H, x2c-TZVPall with a diffuse s). Each electronic state is the lowest found in ωB97X-D3(BJ), and the other methods start from it. Open shells are unrestricted, and so is a singlet where that was found to lower it. The main method is ωB97M-V, whose VV10 term is added after convergence, and B2GP-PLYP is a double hybrid. Each species has the spin that is lowest in ωB97M-V, unless all three other functionals put another lower. PBE0, and r²SCAN more so, tend to spread a hole or an extra electron too widely, which makes such ions too stable. An anion counts only if it holds its electron, in ωB97M-V and at its own structure, since the energy of one that doesn't depends on the basis.", "CCSD(T)": "On BHandHLYP's determinant of the same state, in x2c-QZVPPall with diffuse s to f functions (on H, x2c-TZVPPall with diffuse s and p). The empty orbitals are cut to the natural ones with fillings over about 10⁻⁴, and MP2 adds the rest. The valence is correlated, with the outer core of groups 1 to 12 and the filled d shell of groups 13 and 14. It isn't extrapolated to a complete basis.", "shared_terms": "Every method's value includes the same spin–orbit shift, from two-component X2C with Boettger's screening, in a split-valence basis, with 30% exact and 70% non-collinear Slater exchange, whose spin part is scaled where a transition metal's spin would otherwise change. In tests that scaling itself lowered a state by up to 0.14 eV (2% of an ionisation energy), and which states had it isn't recorded. The shift can also miss much of a degenerate level's lowering, which matters most in small radicals of heavy metals. Adiabatic values and thresholds are for 0 K, with the same unscaled zero-point energies. Vertical ones have none. An affinity is positive where the anion lies below the neutral.", "neutrals_whose_search_was_refined_in_PBE0-D3(BJ)_in_dft": ["AuMe(N2)", "CH3", "AuMe", "N2"]}, "checks_against_measurements": ["On 24 measured vertical ionisation energies of transition metals' compounds (d⁰ and d¹⁰ halides and oxides, metallocenes and two carbonyls), ωB97M-V is off by a mean of 0.22 eV (2.3%), which passes the limit of 5% that was set beforehand, as do its trends. It had no case like this one, so this counts as unchecked.", "On 23 measured adiabatic ionisation energies of transition metals' compounds (small oxides, carbonyls, Cp compounds and three monofluorides), ωB97M-V is off by a mean of 0.22 eV (2.9%), which passes the limit of 5% that was set beforehand, as do its trends. It had no case like this one, so this counts as unchecked.", "On 36 measured adiabatic electron affinities of transition metals' compounds (mostly oxides and carbonyls, with only two halides), ωB97M-V is off by a mean of 0.20 eV (9.8%), which passes the limit of 12% that was set beforehand, as do its trends. It had no case like this one, so this counts as unchecked.", "On 14 measured vertical detachment energies (two thirds of them of metal halides' closed-shell anions), ωB97M-V is off by a mean of 0.13 eV (2.7%), but that is too few to judge. It gave no value for 1 more. Its mean signed error is -2.0%, and its largest is 0.22 eV. Its differences between related molecules are 17% off, and 5 of the 5 that are clearly not zero have the right sign. The other methods' mean errors are PBE0-D3(BJ) 11.1% on 14, r²SCAN-D4 15.0% on 14, B2GP-PLYP-D3(BJ) 5.4% on 14, CCSD(T) 1.2% on 14.", "On 16 measured thresholds of dissociative ionisation (of halomethanes, three hydrides and three carbonyls), ωB97M-V is off by a mean of 0.25 eV (2.1%), which passes the limit of 3% that was set beforehand, as do its trends. It had no case like this one, so this counts as unchecked.", "Vertical affinities and the other thresholds have no check of their own."], "check_of_the_search": "120 of these molecules, of up to 25 atoms, were drawn at random and calculated again from other starts, with twice the search. Of 63 main-group ones, 59 kept their ionisation energies and adiabatic affinity within 0.05 eV (about 0.5% of an ionisation energy), and in 1 a value changed by over 0.2 eV or only one search found the ion. Of 57 with a transition metal, 54 kept their ionisation energies and adiabatic affinity within 0.05 eV (about 0.5% of an ionisation energy), and in none a value changed by over 0.2 eV or only one search found the ion.", "check_in_a_second_code": "Psi4 1.11 repeated ωB97M-V's single points for 56 small molecules drawn at random, from its own first guess and with no search for the electronic state. Of 99 adiabatic ionisation energies and affinities, 88 agree within 0.02 eV (about 0.2% of an ionisation energy, or 1% of an affinity), and 9 differ by over 0.1 eV. In 8 of those Psi4's total energies are the higher, as they would be if it stopped in a higher state. The median difference is 0.3 meV. ", "doubts": ["Some of these results are doubtful; see the notes after them."], "ionisation": {"vertical_ionisation_energy": {"eV": {"ωB97M-V": 9.16, "PBE0-D3(BJ)": 9.27, "r²SCAN-D4": 9.41, "B2GP-PLYP-D3(BJ)": 9.39, "CCSD(T)": 9.42}, "agreement": "They agree on its sign, and span 0.26 eV (3% of ωB97M-V's).", "of_which_eV": {"spin–orbit": -0.01}}, "adiabatic_ionisation_energy": {"eV": {"ωB97M-V": 9.01, "PBE0-D3(BJ)": 9.15, "r²SCAN-D4": 9.3, "B2GP-PLYP-D3(BJ)": 9.26, "CCSD(T)": 9.27}, "agreement": "They agree on its sign, and span 0.29 eV (3% of ωB97M-V's).", "of_which_eV": {"zero-point": -0.05, "spin–orbit": 0.01}}, "the_ion's_relaxation_from_the_neutral's_structure_in_ωB97M-V_eV": -0.13, "the_orbital_that_is_emptied_in_ωB97M-V": {"percent_on": {"C 2p": 39, "Au 6s": 39, "Au 5d": 17}, "rms_radius_Å": 1.6, "without_that_electron_it_is_a": "doublet"}}, "attachment": {"adiabatic_electron_affinity": {"eV": {"ωB97M-V": 0.02, "PBE0-D3(BJ)": 0.16, "r²SCAN-D4": 0.24, "B2GP-PLYP-D3(BJ)": -0.08, "CCSD(T)": -0.06}, "agreement": "They disagree on its sign, and span 0.32 eV.", "of_which_eV": {"zero-point": 0.07, "spin–orbit": -0.02}}, "anion's_vertical_detachment_energy": {"eV": {"ωB97M-V": 0.72, "PBE0-D3(BJ)": 0.86, "r²SCAN-D4": 0.87, "B2GP-PLYP-D3(BJ)": 0.53, "CCSD(T)": 0.51}, "agreement": "They agree on its sign, and span 0.36 eV (50% of ωB97M-V's).", "of_which_eV": {"spin–orbit": 0.02}}, "the_extra_electron's_orbital_in_the_relaxed_anion_in_ωB97M-V": {"percent_on": {"N 2p": 82, "Au 6s": 6, "C 2p": 5, "beyond the free atoms' filled and partly filled shells": 5}, "rms_radius_Å": 1.9, "without_that_electron_it_is_a": "singlet"}, "notes": ["At the neutral's structure, AuMe(N2)⁻ isn't bound in these calculations, so no vertical affinity is given."]}, "breaking": {"a_threshold_is": "The least energy that an electron has to bring, for two parts at rest in their lowest forms. An ion can appear later than that, since no barrier or rate of breaking is calculated, and attachment happens only at the molecule's resonances, which aren't calculated either. A negative threshold means that the step gives out energy. To break a bond into neutrals or an ion pair, an electron usually has to excite the molecule first, which can take several eV more than the energy given. Only the breaks that are listed were calculated, and another, such as one within a ligand or the loss of H2 or HX, may need less.", "breaks": [{"parts": [{"species": "Au(N2)", "name": "(dinitrogen)gold", "spins": {"Au(N2)": "doublet", "Au(N2)⁺": "singlet", "Au(N2)⁻": "singlet"}, "in_ωB97M-V_eV": {"adiabatic ionisation energy, to Au(N2)⁺ (rearranged)": 7.92, "adiabatic electron affinity": 1.9}, "notes": ["Au(N2) has its N2 only loosely held, 3.3 Å from Au at the nearest, with no true bond.", "Au(N2)⁺ has 1 new Au–N contact at a bonding distance (2.11 Å)."]}, {"species": "CH3", "name": "methyl radical", "spins": {"CH3": "doublet", "CH3⁺": "singlet", "CH3⁻": "singlet"}, "in_ωB97M-V_eV": {"adiabatic ionisation energy": 9.74, "adiabatic electron affinity": 0.05}}], "thresholds": [{"bond dissociation energy at 0 K": "AuMe(N2) → Au(N2) + CH3", "eV": {"ωB97M-V": 3.09, "PBE0-D3(BJ)": 3.2, "r²SCAN-D4": 3.4, "B2GP-PLYP-D3(BJ)": 3.22, "CCSD(T)": 3.2}, "agreement": "They agree on its sign, and span 0.31 eV (10% of ωB97M-V's).", "of_which_eV": {"zero-point": -0.22, "spin–orbit": 0.13}}, {"dissociative ionisation": "e⁻ + AuMe(N2) → Au(N2)⁺ (rearranged) + CH3 + 2 e⁻", "eV": {"ωB97M-V": 11.01, "PBE0-D3(BJ)": 11.32, "r²SCAN-D4": 11.63, "B2GP-PLYP-D3(BJ)": 11.35, "CCSD(T)": 11.31}, "agreement": "They agree on its sign, and span 0.62 eV (6% of ωB97M-V's).", "of_which_eV": {"zero-point": -0.18, "spin–orbit": 0.07}, "dissociation_energy_of_AuMe(N2)⁺_into_these_in_ωB97M-V_eV": 1.99}, {"dissociative ionisation": "e⁻ + AuMe(N2) → Au(N2) + CH3⁺ + 2 e⁻", "eV": {"ωB97M-V": 12.82, "PBE0-D3(BJ)": 13.19, "r²SCAN-D4": 13.56, "B2GP-PLYP-D3(BJ)": 12.99, "CCSD(T)": 13.01}, "agreement": "They agree on its sign, and span 0.74 eV (6% of ωB97M-V's).", "of_which_eV": {"zero-point": -0.18, "spin–orbit": 0.13}, "dissociation_energy_of_AuMe(N2)⁺_into_these_in_ωB97M-V_eV": 3.81}, {"dissociative attachment": "e⁻ + AuMe(N2) → Au(N2)⁻ + CH3", "eV": {"ωB97M-V": 1.19, "PBE0-D3(BJ)": 1.12, "r²SCAN-D4": 1.12, "B2GP-PLYP-D3(BJ)": 1.06, "CCSD(T)": 0.89}, "agreement": "They agree on its sign, and span 0.30 eV (25% of ωB97M-V's).", "of_which_eV": {"zero-point": -0.22, "spin–orbit": 0.11}, "dissociation_energy_of_AuMe(N2)⁻_into_these_in_ωB97M-V_eV": 1.21}, {"dissociative attachment": "e⁻ + AuMe(N2) → Au(N2) + CH3⁻", "eV": {"ωB97M-V": 3.04, "PBE0-D3(BJ)": 3.27, "r²SCAN-D4": 3.53, "B2GP-PLYP-D3(BJ)": 3.27, "CCSD(T)": 3.15}, "agreement": "They agree on its sign, and span 0.49 eV (16% of ωB97M-V's).", "of_which_eV": {"zero-point": -0.25, "spin–orbit": 0.13}, "dissociation_energy_of_AuMe(N2)⁻_into_these_in_ωB97M-V_eV": 3.05}, {"ion pair": "e⁻ + AuMe(N2) → Au(N2)⁻ + CH3⁺ + e⁻", "eV": {"ωB97M-V": 10.93, "PBE0-D3(BJ)": 11.11, "r²SCAN-D4": 11.27, "B2GP-PLYP-D3(BJ)": 10.84, "CCSD(T)": 10.7}, "agreement": "They agree on its sign, and span 0.57 eV (5% of ωB97M-V's).", "of_which_eV": {"zero-point": -0.18, "spin–orbit": 0.11}}]}, {"parts": [{"species": "AuMe", "name": "methylgold", "spins": {"AuMe": "singlet", "AuMe⁺": "doublet", "AuMe⁻": "doublet"}, "in_ωB97M-V_eV": {"adiabatic ionisation energy": 9.2, "adiabatic electron affinity": 0.57}}, {"species": "N2", "name": "nitrogen", "spins": {"N2": "singlet", "N2⁺": "doublet"}, "in_ωB97M-V_eV": {"adiabatic ionisation energy": 15.95}, "notes": ["No form of N2⁻ was found that holds its electron and lies less than 1 eV above N2, in ωB97X-D3(BJ) and without zero-point energy."]}], "thresholds": [{"bond dissociation energy at 0 K": "AuMe(N2) → AuMe + N2", "eV": {"ωB97M-V": 0.6, "PBE0-D3(BJ)": 0.67, "r²SCAN-D4": 0.74, "B2GP-PLYP-D3(BJ)": 0.63, "CCSD(T)": 0.56}, "agreement": "They agree on its sign, and span 0.18 eV (30% of ωB97M-V's).", "of_which_eV": {"zero-point": -0.06, "spin–orbit": 0.05}}, {"dissociative ionisation": "e⁻ + AuMe(N2) → AuMe⁺ + N2 + 2 e⁻", "eV": {"ωB97M-V": 9.8, "PBE0-D3(BJ)": 9.99, "r²SCAN-D4": 10.21, "B2GP-PLYP-D3(BJ)": 10.1, "CCSD(T)": 10.04}, "agreement": "They agree on its sign, and span 0.41 eV (4% of ωB97M-V's).", "of_which_eV": {"zero-point": -0.08, "spin–orbit": 0.02}, "dissociation_energy_of_AuMe(N2)⁺_into_these_in_ωB97M-V_eV": 0.78}, {"dissociative ionisation": "e⁻ + AuMe(N2) → AuMe + N2⁺ + 2 e⁻", "eV": {"ωB97M-V": 16.56, "PBE0-D3(BJ)": 16.4, "r²SCAN-D4": 16.3, "B2GP-PLYP-D3(BJ)": 16.19, "CCSD(T)": 16.1}, "agreement": "They agree on its sign, and span 0.46 eV (3% of ωB97M-V's).", "of_which_eV": {"zero-point": -0.07, "spin–orbit": 0.05}, "dissociation_energy_of_AuMe(N2)⁺_into_these_in_ωB97M-V_eV": 7.54}, {"dissociative attachment": "e⁻ + AuMe(N2) → AuMe⁻ + N2", "eV": {"ωB97M-V": 0.04, "PBE0-D3(BJ)": 0.05, "r²SCAN-D4": 0.08, "B2GP-PLYP-D3(BJ)": 0.08, "CCSD(T)": -0.04}, "agreement": "They leave its sign open, as one is within 0.05 eV of zero, and span 0.12 eV.", "of_which_eV": {"zero-point": -0.11, "spin–orbit": 0.04}, "dissociation_energy_of_AuMe(N2)⁻_into_these_in_ωB97M-V_eV": 0.06}, {"ion pair": "e⁻ + AuMe(N2) → AuMe⁻ + N2⁺ + e⁻", "eV": {"ωB97M-V": 15.99, "PBE0-D3(BJ)": 15.78, "r²SCAN-D4": 15.64, "B2GP-PLYP-D3(BJ)": 15.65, "CCSD(T)": 15.5}, "agreement": "They agree on its sign, and span 0.49 eV (3% of ωB97M-V's).", "of_which_eV": {"zero-point": -0.12, "spin–orbit": 0.04}}]}], "notes": ["In ωB97M-V the lowest dissociative ionisation here is e⁻ + AuMe(N2) → AuMe⁺ + N2 + 2 e⁻, at 9.80 eV. It's the lowest in the other methods too.", "In ωB97M-V the lowest dissociative attachment here is e⁻ + AuMe(N2) → AuMe⁻ + N2, at 0.04 eV. It's the lowest in the other methods too."]}, "structures": [{"species": "AuMe(N2)", "spin": "singlet", "in_ωB97X-D3(BJ)": {"parts": [{"part": "Au", "count": 1, "Hirshfeld_charge_e": 0.14}, {"part": "Me", "count": 1, "distances_Å": {"Au–C": 2.023}, "Hirshfeld_charge_e": -0.22}, {"part": "N2", "count": 1, "distances_Å": {"Au–N": 2.093}, "Hirshfeld_charge_e": 0.08}], "angles_degrees": {"C–Au–N": [180]}, "zero_point_energy_eV": 1.192, "harmonic_wavenumbers_cm⁻¹": "90 93 257 294 296 592 791 791 1259 1470 1470 2480 3059 3140 3140", "atoms_Å": "Au 0.000 0.000 0.000; C -0.416 1.276 -1.515; H -1.467 1.574 -1.483; H -0.219 0.800 -2.478; H 0.203 2.173 -1.438; N 0.430 -1.319 1.567; N 0.654 -2.006 2.384"}}, {"species": "AuMe(N2)⁺", "spin": "doublet", "⟨S²⟩_in_ωB97M-V": 0.76, "starts_relaxed": {"by the learned potential": 22, "by DFT": 6}, "in_ωB97X-D3(BJ)": {"parts": [{"part": "Au", "count": 1, "Hirshfeld_charge_e": 0.65, "Hirshfeld_spin": 0.6}, {"part": "Me", "count": 1, "distances_Å": {"Au–C": 2.06}, "Hirshfeld_charge_e": 0.16, "Hirshfeld_spin": 0.4}, {"part": "N2", "count": 1, "distances_Å": {"Au–N": 2.2}, "Hirshfeld_charge_e": 0.18, "Hirshfeld_spin": 0.0}], "angles_degrees": {"C–Au–N": [180]}, "zero_point_energy_eV": 1.146, "harmonic_wavenumbers_cm⁻¹": "82 83 229 230 231 472 608 608 1160 1411 1411 2513 3058 3192 3192", "atoms_Å": "Au 0.000 0.000 0.000; C 1.341 -1.466 -0.544; H 0.709 -2.322 -0.783; H 1.864 -1.037 -1.400; H 1.960 -1.596 0.345; N -1.431 1.567 0.579; N -2.138 2.344 0.867"}}, {"species": "AuMe(N2)⁻", "spin": "doublet", "⟨S²⟩_in_ωB97M-V": 0.75, "starts_relaxed": {"by the learned potential": 18, "by DFT": 6}, "in_ωB97X-D3(BJ)": {"parts": [{"part": "Au", "count": 1, "Hirshfeld_charge_e": 0.01, "Hirshfeld_spin": 0.1}, {"part": "Me", "count": 1, "distances_Å": {"Au–C": 2.065}, "Hirshfeld_charge_e": -0.4, "Hirshfeld_spin": 0.05}, {"part": "N2", "count": 1, "distances_Å": {"Au–N": 2.11}, "Hirshfeld_charge_e": -0.61, "Hirshfeld_spin": 0.85}], "angles_degrees": {"C–Au–N": [178]}, "zero_point_energy_eV": 1.123, "harmonic_wavenumbers_cm⁻¹": "51 105 145 248 381 534 714 725 1206 1470 1470 1950 3000 3060 3063", "atoms_Å": "Au 0.000 0.000 0.000; C -0.210 1.242 -1.637; H -1.263 1.489 -1.830; H 0.190 0.777 -2.548; H 0.327 2.189 -1.492; N 0.132 -1.252 1.693; N 1.061 -1.844 2.084"}}], "notes_on_the_results": {"doubts": ["ωB97M-V is 0.49 eV from CCSD(T) for e⁻ + AuMe(N2) → AuMe⁻ + N2⁺ + e⁻ (and over 0.35 eV for 1 more threshold), so the main value is unsure."]}, "run_times": ["ωB97X-D3(BJ) relaxations of a neutral species, with its vibrations, and its single points in four functionals and with spin–orbit coupling, and its ions at that structure, its Hartree–Fock orbitals and its dipole in small fields, in PySCF, 5 runs (2 to 7 atoms): 27 to 515 s each on 4 vCPUs (AMD EPYC).", "CCSD(T) in a quadruple-zeta basis, in PySCF, 5 runs (7 atoms): 144 to 699 s each on 16 vCPUs (AMD EPYC, Intel Xeon).", "search over the ions' shapes, conformers and spins, with the learned potential OrbMol-v2, 4 runs (3 to 7 atoms): 14 to 37 s each on 4 vCPUs (AMD EPYC).", "ωB97X-D3(BJ) relaxations of a cation, with its vibrations, and its single points in four functionals and with spin–orbit coupling, in PySCF, 5 runs (2 to 7 atoms): 17 to 470 s each on 4 vCPUs (AMD EPYC, Intel Xeon).", "ωB97X-D3(BJ) relaxations of an anion, with its vibrations, and its single points in four functionals and with spin–orbit coupling, in PySCF, 4 runs (3 to 7 atoms): 29 to 721 s each on 4 vCPUs (AMD EPYC, Intel Xeon).", "ωB97X-D3(BJ) relaxations of an anion, with its vibrations, and its single points in four functionals and with spin–orbit coupling, in PySCF (7 atoms): 388 s on 8 vCPUs (Intel Xeon).", "search over shapes, conformers and spins, with the learned potential OrbMol-v2 (3 atoms): 13 s on 4 vCPUs (AMD EPYC).", "CCSD(T) in a quadruple-zeta basis, in PySCF, 9 runs (3 to 5 atoms): 60 to 429 s each on 8 vCPUs (AMD EPYC, Intel Xeon).", "CCSD(T) in a quadruple-zeta basis, in PySCF, 5 runs (2 to 4 atoms): 9 to 14 s each on 4 vCPUs (AMD EPYC).", "ωB97X-D3(BJ) relaxations of an anion, in PySCF (2 atoms): 14 s on 4 vCPUs (AMD EPYC)."]}